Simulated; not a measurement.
{"formula": "Ca3Mg", "space_group": "Cmcm", "property": "plasma frequency and Fermi velocity", "method": {"name": "r²SCAN", "program": "The DFT code and BoltzTraP2 26.3.1", "known_error": "In our tests on 28 metals, its plasma frequencies missed the measured ones by 13% in the median and were mostly too high, most of all in the magnets Fe and FeSn, at 1.7 and 2.6 times the measured."}, "notes": ["BoltzTraP2 interpolated the bands from 14922 irreducible k-points. The sums over the Fermi surface are at 300 K, without spin–orbit coupling. The plasma frequency is Drude's, unscreened. All electrons are taken to have one mean free path λ, which isn't calculated. Correlations that make electrons heavier are left out.", "These are the figures of the magnetic order that is given, and can change much with that order."], "caution": "The crystal's structure or ground state is in some doubt; see the notes after the results.", "values": {"plasma_frequency_eV": 2.4, "rms_fermi_velocity_1e5_m_per_s": 3.19, "resistivity_times_mean_free_path_1e-16_ohm_m2": 30.1, "lowest_plasma_frequency_eV": 2.01, "highest_plasma_frequency_eV": 2.75, "resistivity_times_mean_free_path_along_best_axis_1e-16_ohm_m2": 23.1, "resistivity_times_mean_free_path_along_worst_axis_1e-16_ohm_m2": 41.2}, "structure": {"cell": {"a": 4.002, "b": 14.082, "c": 10.812}, "sites": [["Ca", "4c", 0, 0.0446, 0.25], ["Ca", "8f", 0, 0.3644, 0.045], ["Mg", "4c", 0, 0.7447, 0.25]], "relaxed_in": "r²SCAN", "starting_structure": "a calculated one from the Alexandria database"}, "ground_state": {"method": "r²SCAN", "program": "dft", "energy_above_hull_meV_per_atom": 37, "magnetic_order": "antiferromagnetic", "kind_of_order_is_decided_in_this_method": false}, "notes_on_the_results": {"notes": ["The plasma frequency is 2.75 eV along c, 2.38 along a and 2.01 along b, with a root mean square of 2.40. On their own k-mesh, these sums have 0.82 states per eV and atom at the Fermi level.", "The resistivity times λ is 23.1 × 10⁻¹⁶ Ω m² along c, 31.3 along a and 41.2 along b, with a harmonic mean of 30.1.", "The remaining notes are on the crystal's structure and ground state.", "The crystal's relaxation began in space group P2_1/m with 8 atoms in the primitive cell, and ended within 0.03 Å of the higher symmetry of space group Cmcm.", "Another structure of this formula, one from Alexandria in space group P4/mmm, lies 21 meV per atom below the crystal.", "The magnetic order is undecided, since the lowest states are too close to rank with confidence. Only some starts reach its moments, and DFT often gives such a metal moments that the real one lacks, so this one's may not be real."]}, "run_times": {"this_property": ["r²SCAN single point with band energies, 39 runs (16 atoms, 162 k-points, spin-polarised): from 87 s (bands at 111 k-points) to 6.5 min (bands at 786 k-points) on 16 vCPUs, summing to 2.0 h.", "BoltzTraP2, band interpolation and Boltzmann transport, 5 runs (16 atoms, 28 bands): from 3 s (48 irreducible k-points) to 26 s (1,879 irreducible k-points) on 4 vCPUs (AMD EPYC), summing to 49 s.", "BoltzTraP2, band interpolation and Boltzmann transport, 2 runs (16 atoms, 28 bands): 2.1 min (5,274 irreducible k-points) and 12 min (14,922 irreducible k-points) on 32 vCPUs.", "Together these used 39 vCPU-hours."]}}